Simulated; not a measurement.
{"formula": "EuCoOSe", "space_group": "P6_3mc", "property": "plasma frequency and Fermi velocity", "method": {"name": "r²SCAN", "program": "The DFT code and BoltzTraP2 26.3.1", "known_error": "In our tests on 28 metals, its plasma frequencies missed the measured ones by 13% in the median and were mostly too high, most of all in the magnets Fe and FeSn, at 1.7 and 2.6 times the measured."}, "notes": ["BoltzTraP2 interpolated the bands from 756 irreducible k-points. The sums over the Fermi surface are at 300 K, without spin–orbit coupling. The plasma frequency is Drude's, unscreened. All electrons are taken to have one mean free path λ, which isn't calculated. Correlations that make electrons heavier are left out.", "r²SCAN puts europium's filled 4f states too high, so the real crystal may be a semiconductor, with no Fermi surface.", "These are the figures of the magnetic order that is given, and can change much with that order.", "The remaining notes are on the crystal's structure and ground state.", "r²SCAN can make the volume of a compound of divalent Eu 5% too small.", "r²SCAN can give a metal moments that are too large, or that the real one lacks, and can choose the wrong order."], "caution": "The crystal's structure or ground state is in some doubt; see the notes after the results.", "values": {"plasma_frequency_eV": 0.59, "rms_fermi_velocity_1e5_m_per_s": 0.86, "resistivity_times_mean_free_path_1e-16_ohm_m2": 163, "lowest_plasma_frequency_eV": 0.55, "highest_plasma_frequency_eV": 0.66, "resistivity_times_mean_free_path_along_best_axis_1e-16_ohm_m2": 155, "resistivity_times_mean_free_path_along_worst_axis_1e-16_ohm_m2": 184, "spin_polarisation_of_current_percent": 100}, "structure": {"cell": {"a": 3.963, "c": 11.01}, "sites": [["Eu", "2b", "1/3", "2/3", 0], ["Co", "2a", 0, 0, 0.2252], ["O", "2a", 0, 0, 0.0553], ["Se", "2b", "1/3", "2/3", 0.3013]], "relaxed_in": "r²SCAN", "starting_structure": "a calculated one from the Open Quantum Materials Database"}, "ground_state": {"method": "r²SCAN", "program": "dft", "energy_above_hull_meV_per_atom": 0, "magnetic_order": "ferrimagnetic"}, "notes_on_the_results": {"notes": ["The plasma frequency is 0.55 eV in the ab plane and 0.66 along c, with a root mean square of 0.59.", "The resistivity times λ is 155 × 10⁻¹⁶ Ω m² in the ab plane and 184 along c, with a harmonic mean of 163.", "The mean plasma frequency is 0.59 eV for the majority spin and 0.00 eV for the minority spin, which add in squares. In these sums the two spins have 0.34 and 0.00 states per eV and atom. With one relaxation time, the current's spin polarisation is 100%, in favour of the majority spin.", "The remaining notes are on the crystal's structure and ground state.", "r²SCAN puts europium's filled 4f states too high, which often closes a gap, and then makes its magnetic order unreliable. In that functional the crystal's electrons nearly fill whole bands, so the real one may well be a semiconductor."]}, "run_times": {"this_property": ["r²SCAN single point with band energies, 8 runs (8 atoms, 735 k-points, spin-polarised): from 19 s (bands at 57 k-points) to 71 s (bands at 320 k-points) on 16 vCPUs (Intel Xeon), summing to 5.8 min.", "BoltzTraP2, band interpolation and Boltzmann transport, 4 runs (8 atoms, 14 bands): from 5 s (57 irreducible k-points) to 10 s (756 irreducible k-points) on 4 vCPUs (Intel Xeon), summing to 26 s.", "Together these used 94 vCPU-minutes."]}}